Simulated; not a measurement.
{"formula": "Hf6CoRu5", "space_group": "Immm", "property": "orbital make-up of the electronic states", "method": {"name": "r²SCAN, with Löwdin's projections of the states", "program": "our DFT code", "known_error": "In our tests on 61 crystals, our DFT code and VASP agreed within 0.05 eV on a centre and 1 point on a share nine times in ten, but another choice of orbitals often changes a share by 10 to 60% of itself, and typically moves a centre by 0.1 eV, or by 0.3 for an early metal's d and 0.7 for a metal's p."}, "notes": ["Our DFT code projects the states on free atoms' orbitals, made orthogonal by Löwdin's method, and our own script averages over energy, so counts and shares are approximate.", "A shell's centre is the mean energy of the middle 80% of its filled states, over all its element's atoms, and its marks are the means around their 10% and 90% points. Its count includes its share of the bonds, so a formally empty shell has one too.", "Energies are from the Fermi level, and states are counted down to −12 eV, or −17 for Hf 5d. A shell may have gaps between its marks, so its centre is a mean and needn't be a level. Weight in a distant band can pull a mark far out, and the centre too.", "Densities of states are of both spins, and are converged to about 5%, except beside narrow peaks and in dips. Those at the Fermi level are averaged over about 0.1 eV, so beside a steep edge they take in its tail.", "The rest of the states lies in shells that aren't named, such as most elements' outer s, or in no orbital, as between the atoms. Most metals' empty p shells aren't projected on, so their neighbours' counts and shares take in part of that weight.", "These states are calculated without spin–orbit coupling, which would split Hf 5d.", "The remaining notes are on the crystal's structure and ground state.", "r²SCAN puts the magnetic metals Cr, Fe and Co too low in energy beside many of their compounds, so one that has been made can seem unstable, most of all where that element is among its competing phases.", "r²SCAN can give a metal moments that are too large, or that the real one lacks, and can choose the wrong order."], "caution": "The crystal's structure or ground state is in some doubt; see the notes after the results.", "structure": {"cell": {"a": 4.563, "b": 6.433, "c": 13.696}, "sites": [["Hf", "4g", 0, 0.2478, 0], ["Hf", "8l", 0, 0.2513, 0.3342], ["Co", "2b", 0, 0.5, 0.5], ["Ru", "2c", 0.5, 0.5, 0], ["Ru", "4i", 0, 0, 0.1667], ["Ru", "4j", 0.5, 0, 0.3336]], "relaxed_in": "r²SCAN", "starting_structure": "a calculated one from the Alexandria database"}, "values": {"filled_shells": {"Hf 5d": {"electrons_per_atom": 2.9, "centre_eV": -2.89, "lower_mark_eV": -4.7, "upper_mark_eV": -1.0}, "Co 3d": {"electrons_per_atom": 7.8, "centre_eV": -2.34, "lower_mark_eV": -3.9, "upper_mark_eV": -1.2}, "Ru 4d": {"electrons_per_atom": 7.4, "centre_eV": -2.8, "lower_mark_eV": -4.4, "upper_mark_eV": -1.5}}, "states_at_the_fermi_level_per_eV_per_atom": 0.36, "mean_states_per_eV_per_atom_in_ranges_from_the_fermi_level": {"−1.5 to 0 eV": 0.56, "−0.3 to 0 eV": 0.36, "0 to 0.3 eV": 0.24, "0 to 1.5 eV": 0.68}, "shares_at_the_fermi_level_percent": {"Hf 5d": 51, "Ru 4d": 21, "Co 3d": 7, "the rest": 21}, "states_at_the_fermi_level_per_eV_per_atom_of_its_element": {"Hf 5d": 0.36, "Co 3d": 0.31, "Ru 4d": 0.18}}, "ground_state": {"method": "r²SCAN", "program": "our DFT code", "energy_above_hull_meV_per_atom": 19, "magnetic_order": "antiferromagnetic", "kind_of_order_is_decided_in_this_method": false}, "notes_on_the_results": {"notes": ["Within 1.5 eV of the Fermi level the density of states, per eV and atom and averaged over about 0.1 eV, is highest (1.38) at the lower end of that range. Within 1.5 eV of the Fermi level it is lowest (0.21) at +0.20 eV.", "The remaining notes are on the crystal's structure and ground state.", "The magnetic order is undecided, since the lowest states are too close to rank with confidence."]}, "run_times": {"this_property": ["Our DFT code, r²SCAN single point with density of states (24 atoms, 144 k-points, 750-point k-mesh for the density of states, spin-polarised): 4.1 min on 16 vCPUs (AMD EPYC)."]}}